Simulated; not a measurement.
{"formula": "Ba2GeAs2", "space_group": "P2_1/c", "property": "surface energy and band edges", "of": {"face": "(0 0 1)", "termination": "Ge, with Ba at 0.57 Å beneath it as cut"}, "method": {"name": "r²SCAN+rVV10 on a slab, with HSE06 for the band edges that are marked so", "program": "dft", "known_error": "In our tests on ten faces, ionisation energies were on average 0.4 eV off in HSE06 and 0.8 in r²SCAN, and up to 1.1 and 1.7 too low (MgO), and seven faces' affinities 0.3 and 0.4 eV off on average, and up to 0.9 and 1.2; the surface energy is untested."}, "notes": ["The cut breaks 9.4 Ba–As (3.28 to 3.62 Å), 2.4 Ge–As (2.40 Å) and 1.2 Ge–Ge (2.44 Å) bonds per nm², for the two new faces together.", "The slab is bare and stoichiometric. A learned potential (PET-OMat) chose its cut and starting positions, from which r²SCAN+rVV10 relaxed it, with its middle held. A reconstruction may have been missed."], "caution": "Some of these results are doubtful; see the notes after them.", "structure": {"cell": {"a": 8.743, "b": 9.69, "c": 7.662, "beta": 106.04}, "sites": [["Ba", "4e", 0.0034, 0.1418, 0.2577], ["Ba", "4e", 0.4824, 0.6625, 0.1022], ["Ge", "4e", 0.3604, 0.0318, 0.9756], ["As", "4e", 0.2363, 0.6003, 0.6637], ["As", "4e", 0.2436, 0.099, 0.6671]], "relaxed_in": "r²SCAN+rVV10", "starting_structure": "a calculated one from the Materials Project", "slab": {"atoms": 60, "thickness_A": 22.1, "surface_cell": {"a": 8.74, "b": 9.69, "gamma": 90.0}}}, "values": {"surface_energy_J_per_m2": 0.64, "ionisation_energy_eV": 3.23, "electron_affinity_eV": 2.56, "ionisation_energy_hse06_eV": 3.32, "electron_affinity_hse06_eV": 2.4, "gap_at_face_eV": 0.68, "tensile_surface_stress_averaged_over_directions_N_per_m": 0.3, "outer_atoms_move_out_from_slab_middle_A": {"Ge": -0.43}}, "ground_state": {"method": "r²SCAN+rVV10", "program": "dft", "energy_above_hull_meV_per_atom": 0, "magnetic_order": "none"}, "notes_on_the_results": {"notes": ["Relaxing forms new Ge–As bonds of 2.41 Å in place of severed ones.", "It moves Ge atoms by up to 1.4 Å, so the values are of a face that has rearranged, and may no longer end as it was cut.", "The remaining notes are on the crystal's structure and ground state.", "At its size, the gap in r²SCAN+rVV10 is typically 20 to 40% too narrow, by our tests, and can be under half the real one."]}, "run_times": {"this_property": ["The learned potential PET-OMat, first guess at the structure, which DFT may not use (20 atoms): 9 s on 4 vCPUs (AMD EPYC).", "The learned potential PET-OMat, screening and relaxations of candidate slabs, 3 runs (at most 128 atoms): from 50 s (1 face) to 8.1 min (14 faces) on 16 vCPUs (AMD EPYC), summing to 10 min.", "r²SCAN+rVV10 relaxation in a fixed cell, 6 runs (cell with vacuum): from 45 s (40 atoms, 9 k-points, 5 steps) to 78 s (60 atoms, 6 k-points, 6 steps) on 16 vCPUs (AMD EPYC), summing to 6.1 min.", "r²SCAN+rVV10 single point, 12 runs: from 12 s (20 atoms, 60 k-points) to 93 s (60 atoms, 16 k-points, cell with vacuum) on 16 vCPUs (AMD EPYC), summing to 7.3 min.", "r²SCAN+rVV10 single point with band energies, 4 runs: from 11 s (20 atoms, 36 k-points, bands at 1 k-point) to 3.2 min (60 atoms, 16 k-points, bands at 20 k-points, cell with vacuum) on 16 vCPUs (AMD EPYC), summing to 8.1 min.", "r²SCAN+rVV10 single point with band energies (20 atoms, 24 k-points, bands at 1 k-point): 20 s on 4 vCPUs (AMD EPYC).", "HSE06 single point with band energies (20 atoms, 24 k-points, bands at 2 k-points): 41 s on 32 vCPUs (AMD EPYC).", "HSE06 single point, 3 runs (40 atoms, cell with vacuum): from 2.0 min to 3.5 min (both of those: 4 k-points) on 16 vCPUs (AMD EPYC), summing to 8.1 min.", "Together these used 11 vCPU-hours.", "These runs were for 3 cuts of its faces together."]}}